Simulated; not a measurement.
{"formula": "NiCu5Ga2", "space_group": "P4/mmm", "property": "Bader charges", "method": {"name": "r²SCAN, with Bader's analysis of the density", "program": "our DFT code", "known_error": "In our tests on over 100 crystals, our DFT code's and VASP's mean charges of an element differed by 0.01 e in the median, and by about 0.3 e at most, in perchlorates, where our DFT code's match a calculation with all the electrons."}, "notes": ["Sites are numbered by element in the order of the structure's list, and are given only where an element's atoms differ by 0.05 e or more.", "A Bader charge is not an oxidation state: in a salt it's usually smaller, and in an alloy it also counts how the atoms share the space.", "Our own script averages the atoms' charges, and gives any maximum of the density on a bond between two like atoms of a non-metal or metalloid to those atoms.", "Electrons between the atoms, as in an electride, count as an atom's unless the density has a maximum there."], "caution": "The crystal's structure or ground state is in some doubt; see the notes after the results.", "values": {"mean_charges_e": {"Ni": -0.21, "Cu": -0.07, "Ga": 0.29}, "charges_of_unlike_sites_e": {"Ga1": 0.26, "Ga2": 0.32}, "mean_basin_volumes_Å3": {"Ni": 12.0, "Cu": 11.7, "Ga": 12.4}}, "structure": {"cell": {"a": 3.572, "c": 7.484}, "sites": [["Ni", "1a", 0, 0, 0], ["Cu", "1d", 0.5, 0.5, 0.5], ["Cu", "4i", 0, 0.5, 0.2491], ["Ga", "1b", 0, 0, 0.5], ["Ga", "1c", 0.5, 0.5, 0]], "relaxed_in": "r²SCAN", "starting_structure": "a calculated one from the Open Quantum Materials Database"}, "ground_state": {"method": "r²SCAN", "program": "our DFT code", "energy_above_hull_meV_per_atom": 40, "magnetic_order": "none"}, "notes_on_the_results": {"notes": ["The remaining notes are on the crystal's structure and ground state.", "The crystal's relaxation moved far from the starting structure.", "Another structure of this formula, one from Alexandria in space group Pbam, lies 12 meV per atom below the crystal."]}, "run_times": {"this_property": ["Our DFT code, r²SCAN single point with Bader charges (8 atoms, 968 k-points): 60 s on 4 vCPUs (Intel Xeon)."]}}